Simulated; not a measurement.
{"formula": "BaLa2P", "space_group": "R3m", "property": "relaxed structure and formation energy", "method": {"name": "r²SCAN+rVV10", "program": "dft", "known_error": "On compounds with a large volume per atom in our tests, it missed measured formation enthalpies by 0.06 eV per atom and volumes by 1.7% on average. Its competing phases and elements may have used any of our builds. Put on one zero, their energies agreed within 0.13 meV per atom in nine of ten, but about one magnetic run in fifty ended in another state."}, "notes": ["A learned potential took the relaxation's first steps, and DFT finished it. No distortion of lower symmetry was looked for, except any that an order of spins or orbitals brings, so the crystal may be unstable against one.", "The hull is built from a list of measured and predicted phases of these elements, in the same method. Most of those were relaxed by a learned potential and then loosely by DFT, which in a few left the potential's cell as it was.", "The states at the Fermi level are averaged over about 0.1 eV.", "A label such as La1 counts that element's sites, in the structure's order.", "Our list of phases has no other structure of this formula, so none was compared."], "caution": "Some of these results are doubtful; see the notes after them.", "structure": {"cell": {"a": 4.208, "c": 31.163}, "sites": [["Ba", "3a", 0, 0, 0], ["La", "3a", 0, 0, 0.2185], ["La", "3a", 0, 0, 0.4476], ["P", "3a", 0, 0, 0.8336]], "relaxed_in": "r²SCAN+rVV10", "before_relaxation": {"source": "a calculated one from the Alexandria database", "space_group": "R3m", "cell": {"a": 4.178, "c": 31.762}, "sites": [["Ba", "3a", 0, 0, 0], ["La", "3a", 0, 0, 0.2183], ["La", "3a", 0, 0, 0.4487], ["P", "3a", 0, 0, 0.8338]]}}, "values": {"formation_energy_eV_per_atom": -0.83, "energy_above_hull_meV_per_atom": 85, "cohesive_energy_eV_per_atom": 4.39, "band_gap_eV": 0.0, "states_at_fermi_level_per_eV_per_atom": 1.07, "unenhanced_sommerfeld_coefficient_mJ_per_K2_per_mol_of_atoms": 2.53, "density_g_per_cm3": 4.65, "volume_Å3_per_atom": 39.82, "magnetic_order": "antiferromagnetic", "kind_of_order_is_decided_in_this_method": true, "net_moment_μB_per_formula_unit": 0.0, "dimensions_of_bonding": 3, "is_polar": true, "nearest_neighbours_Å": {"La–P": 2.91, "Ba–Ba": 4.21}, "neighbours": {"Ba": "6 Ba at 4.21 Å and 6 La (3 at 4.31 and 3 at 4.32 Å) [anticuboctahedron]", "La1": "3 P at 2.91 Å, 9 La (3 at 4.06 and 6 at 4.21 Å) and 3 Ba at 4.32 Å", "La2": "3 P at 2.93 Å, 9 La (3 at 4.06 and 6 at 4.21 Å) and 3 Ba at 4.31 Å", "P": "6 La (3 at 2.91 and 3 at 2.93 Å) [PLa₆ octahedron]"}, "lowest_mixture_of_other_formulas": [{"formula": "La6P5", "space_group": "C2/m", "share_of_atoms": 0.55, "formation_energy_eV_per_atom": -1.663, "structure_is_from": "Alexandria"}, {"formula": "Ba", "share_of_atoms": 0.25}, {"formula": "La", "share_of_atoms": 0.2}], "energy_above_that_mixture_meV_per_atom": 85}, "notes_on_the_results": {"notes": ["Through its 3 P, each La shares edges with 3 La, and corners with 9 La (La–P–La 92 to 179°). That count leaves out Ba.", "The formation energy is relative to bcc Ba, double hcp La and black P (measured enthalpies usually start from red P or else from white P, which lies higher).", "Only some starts reach its moments, and DFT often gives such a metal moments that the real one lacks, so this one's may not be real."]}, "run_times": {"relaxation_and_ground_state": ["The learned potential PET-MAD, first guess at the structure, which DFT may not use (4 atoms): 10 s on 4 vCPUs (AMD EPYC).", "r²SCAN+rVV10 single point, 8 runs: from 7 s (4 atoms, 64 k-points, spin-polarised) to 36 s (8 atoms, 121 k-points, spin-polarised, light settings) on 4 vCPUs, summing to 3.2 min.", "r²SCAN+rVV10 single point, 2 runs (8 atoms, 196 k-points, spin-polarised, light settings): 23 to 26 s each on 16 vCPUs (Intel Xeon).", "r²SCAN+rVV10 relaxation, 6 runs: from 24 s (4 atoms, 1,728 k-points, 3 steps) to 1.7 min (4 atoms, 1,728 k-points, spin-polarised, 4 steps) on 16 vCPUs, summing to 5.6 min.", "r²SCAN+rVV10 relaxation (4 atoms, 338 k-points, 5 steps): 13 s on 4 vCPUs (AMD EPYC).", "r²SCAN+rVV10 single point with band energies (8 atoms, 968 k-points, bands at 111 k-points, spin-polarised): 74 s on 16 vCPUs (Intel Xeon).", "Together these used 2.3 vCPU-hours."]}}